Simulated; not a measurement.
{"formula": "Sc6MnGa2", "space_group": "P-62m", "property": "magnetocrystalline anisotropy and orbital moments", "method": {"name": "r²SCAN with spin–orbit coupling, in the projected form, by second variation, summed by tetrahedra", "program": "dft", "known_error": "On 20 ferromagnetic metals in our tests, given their measured structures and orders, it had the measured easy direction for 16 and the anisotropy constant within a factor of two for 10, but another order can reverse its sign. r²SCAN has no unique form for spins that can tilt. On 60 random magnets with small cells, in the DFT code but with smearing, older PAW data and coarser k-meshes, the spin–orbit part in its multicollinear form, which we trust less, differed from the projected form's by a median of 21%, and had the other sign for 6. In the projected form, second variation came within 10% of self-consistent runs for 56 of the 58 of those that had both."}, "notes": ["The anisotropy is for 0 K, and includes the dipolar energy. We haven't tested the orbital moments against measurements.", "An element's sites are numbered as they come in the structure.", "The remaining notes are on the crystal's structure and ground state.", "r²SCAN can give a metal moments that are too large, or that the real one lacks, and can choose the wrong order."], "values": {"anisotropy_constant_MJ_per_m3": 0.021, "anisotropy_energy_meV_per_magnetic_atom": 0.025, "easy_axis": "c", "direction_is_clear_of_the_k_point_error": true, "orbital_moments_μB": {"spins along c": {"Sc1": -0.004, "Mn": 0.012}, "spins along a": {"Sc1": -0.003, "Mn": 0.016}}}, "structure": {"cell": {"a": 7.847, "c": 3.567}, "sites": [["Sc", "3f", 0.3972, 0, 0], ["Sc", "3g", 0.7383, 0, 0.5], ["Mn", "1a", 0, 0, 0], ["Ga", "2d", "1/3", "2/3", 0.5]], "relaxed_in": "r²SCAN", "starting_structure": "a calculated one from the Alexandria database"}, "ground_state": {"method": "r²SCAN", "program": "dft", "energy_above_hull_meV_per_atom": 34, "magnetic_order": "ferrimagnetic"}, "notes_on_the_results": {"notes": ["Spin–orbit coupling is added to the collinear state by second variation. In r²SCAN the spin moments within atomic spheres are Sc1 −0.37, Sc2 −0.27, Mn 3.56, Ga 0.06 μB. The magnetic atoms are taken to be those of Mn.", "The easy axis is c. Spins at right angles to it, along a, cost 0.0245 meV per magnetic atom more, so K = 0.0207 MJ/m³, to within about 0.0077 from the k-points and how they are summed.", "In meV per magnetic atom, the energy along a less that along c is made of −0.025 from spin–orbit coupling in second variation with smearing, −0.003 from removing the smearing and +0.053 from the dipolar fields between the atoms (without a sample's shape). Half the change in each element's spin–orbit energy is Sc +0.012, Mn −0.036, Ga +0.000. That splits what two elements cause together equally between them, and would add up to the first part if second order were exact.", "Orbital moments are means over a site's atoms, projected on orthogonalised (Löwdin) atomic orbitals, in second variation, and positive where parallel to the atom's spin.", "The dipolar part is summed over the spin density of the run without spin–orbit coupling. It leaves out each atom's field on itself, taking an atom to be all the points that lie nearest to it. With touching spheres as the atoms, it would be +0.047 meV per magnetic atom, in place of +0.053.", "In its projected form, r²SCAN sees the spin density only along the direction that is being tested, so a tilt of the spins away from that direction has no exchange field.", "The finest k-mesh has 2,200 points. The directions' energies are summed on it by tetrahedra, which have no smearing but converge more slowly with the k-mesh. The density, the spin and orbital moments and the elements' shares have a Gaussian smearing of 0.1 eV. The PAW data and the cutoff, of 528 eV, are the defaults of the DFT code."]}, "run_times": {"this_property": ["r²SCAN single point (9 atoms, 275 k-points, spin-polarised): 26 s on 4 vCPUs (Intel Xeon).", "NumPy and SciPy, dipolar sum over the spin density: 5 s on 4 vCPUs (Intel Xeon).", "r²SCAN single point with force-theorem magnetic anisotropy, continued from the converged state (9 atoms, 275 k-points, 2,200-point k-mesh for the non-self-consistent bands, spin-polarised): 2.9 min on 4 vCPUs (Intel Xeon).", "Together these used 14 vCPU-minutes."]}}